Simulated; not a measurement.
{"formula": "CoF2", "space_group": "P4_2/mnm", "property": "the elastic constants, and the bulk, shear and Young's moduli, in HSE06+D3", "method": {"name": "small strains in HSE06, starting from the crystal as relaxed in HSE06+D3", "program": "dft", "run_in": "HSE06+D3", "as_run": ["The DFT code strained the relaxed crystal in HSE06+D3. Its stresses aren't corrected for its coarse k-mesh, since we make no such correction for a magnetic insulator."], "by_quantity": ["bulk modulus, elastic constant C₁₁, elastic constant C₁₂, elastic constant C₁₃, elastic constant C₃₃, elastic constant C₄₄, elastic constant C₆₆, isotropic Poisson's ratio, isotropic shear modulus, isotropic Young's modulus: HSE06+D3; near a switch in D3"], "in_general": "The crystal is relaxed in HSE06, with D3 dispersion if its ground state is in HSE06+D3 or has layers, chains or molecules, and strained slightly along each independent direction, in its magnetic order. Each cell's atoms are relaxed on a coarse k-mesh, and r²SCAN's change of stress on a fine one corrects for that, except in magnetic, correlated or nearly gapless insulators. The moduli are Hill's means at 0 K. The DFT code relaxes the crystal and each strained cell's atoms, and gives the stresses. Our own scripts combine them and fit the constants."}, "notes": ["The DFT code strained the relaxed crystal in HSE06+D3. Its stresses aren't corrected for its coarse k-mesh, since we make no such correction for a magnetic insulator."], "caution": "Some of these results are doubtful; see the notes after them.", "values": {"bulk_modulus_in_HSE06+D3_in_GPa": "114 (near a switch in D3)", "shear_modulus_in_HSE06+D3_in_GPa": "33 (near a switch in D3)", "Young's_modulus_in_HSE06+D3_in_GPa": "90 (near a switch in D3)"}, "structure": {"cell": {"a": 4.68, "c": 3.178}, "sites": [["Co", "2a", 0, 0, 0], ["F", "4f", 0.3039, 0.3039, 0]], "relaxed_in": "HSE06+D3", "starting_structure": "a measured one from the Crystallography Open Database"}, "notes_on_the_results": {"notes": ["Elastic constants in GPa (atoms relaxed under strains of about 1%, x along a and y in the plane of a and b): C₁₁ = 124, C₁₂ = 111, C₁₃ = 90.5, C₃₃ = 207, C₄₄ = 40.1, C₆₆ = 92.0.", "A polycrystal, by Hill's mean: bulk modulus 114 GPa, shear modulus 32.8 GPa, Young's modulus 89.9 GPa, Poisson's ratio 0.37. The crystal is so anisotropic that the mean is only a rough guide, since Reuss's and Voigt's bounds put the shear modulus between 20.4 and 45.2 GPa."], "on_the_method": {"caveats": ["D3's coefficients change steeply with this crystal's size, which may have given it a false cell, energy, modulus or magnetic order."]}}, "run_times": {"this_calculation": ["HSE06+D3 relaxation in a fixed cell for the elastic constants, 5 runs (6 atoms, 64 k-points, spin-polarised): from 30 s (3 steps) to 3.7 min (4 steps) on 16 vCPUs (AMD EPYC), summing to 9.6 min."]}}